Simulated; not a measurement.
{"material": "amorphous Al₃₈La₃₈Zr₂₄ oxide", "family": "optical oxide films and glasses", "design": {"base": "Al", "second": "Zr", "second_percent": 24, "third": "La", "third_percent": 38, "fourth": null, "fourth_percent": 0}, "nominal_atomic_percent": {"Al": 14.5, "La": 14.5, "O": 61.83, "Zr": 9.16}, "method": "One cell of this glass, which learned potentials quenched from the melt and DFT then relaxed. One cell's values scatter about the glass's. Springs kept the hot anions from pairing. So fast a quench leaves more disorder than a real glass has, and the composition may really crystallise or unmix. VASP then calculated the cells in r²SCAN+rVV10 at one k-point, without spin. A cell counts as relaxed if no force is over 0.15 eV/Å. A learned potential proposes how the ions follow a strain or a field, and directions in which it slides are pinned. That can leave one cell's modulus a fifth too high. The moduli are Voigt's averages, an upper bound. Neighbours are counted within 1.32 times the cation's usual distance to its three nearest anions, and their means are over the cations. The mean bond length averages each kind of bond's median. The formation energy is from the elements' crystals and molecules, whose runs had their own cutoff and k-meshes, with no correction. The electrons' responses are plain r²SCAN's. The spectrum is of independent electrons on a finer mesh, with the empty bands raised by HSE06's shift. Tauc's line is fitted where α is 30,000 to 200,000 per cm, and no gap is given where it ends well below the cells' lowest transitions. The index is at 633 nm, from ε∞ in a finite field, with that spectrum's dispersion.", "check_against_measurements": {"summary": "Against measurements on dense films and bulk glasses of oxides and oxynitrides, this method's mean error, and its root-mean-square error in a change, were: density 1% low and 5% (45 cases); Young's modulus 18% low and 21% (29 cases); index 1% high and 3% (34 cases); dielectric constant κ 3% low and 37% (76 cases); Tauc gap 13% low and 23% (31 cases, and 1 with no value). Over amorphous materials of all sorts, they were 1% high and 2% for 50 bond lengths, and 1% high and 13% for 53 coordination numbers. No formation energy or thermal conductivity was compared.", "properties": {"density": {"bar": "met", "least_change_taken_as_resolved": "12%"}, "Young's modulus": {"bar": "missed, with an error in a change of 21% (23% among films), against a bar of 11% and 64% for predicting no change", "least_change_taken_as_resolved": "26%"}, "refractive index": {"bar": "missed, with an error in a change of 4.1% among films, against a bar of 3.5% and 19% for predicting no change", "least_change_taken_as_resolved": "7%"}, "dielectric constant κ": {"bar": "missed, with an error in a change of 37% (45% among films), against a bar of 15% and 90% for predicting no change", "least_change_taken_as_resolved": "57%"}, "Tauc gap": {"bar": "missed, with an error in a change of 23%, against a bar of 9% and 39% for predicting no change", "least_change_taken_as_resolved": "26%"}, "mean bond length": {"bar": "missed, with an error in a change of 2.7% among films, against a bar of 2% and 22% for predicting no change", "least_change_taken_as_resolved": "4%"}, "mean coordination number": {"bar": "missed, with an error in a change of 13% (15% among films), against a bar of 10% and 69% for predicting no change", "least_change_taken_as_resolved": "17%"}}}, "known_limit": "In the comparison with measurements, five of nine films with much La or Zr had a calculated κ of 1.6 to 1.8 times the measured one, though two of LaLuO₃ had a third too little. So a rise in κ that comes from adding either may not be real.", "atoms_in_the_cell": {"Al": 14, "La": 14, "O": 60, "Zr": 9}, "density_g_per_cm3": 5.072, "youngs_modulus_gpa": 105.979, "mean_coordination": 5.892, "mean_bond_length_angstrom": 2.213, "formation_energy_ev_per_atom": -3.562, "static_dielectric_constant": 18.003, "refractive_index": 1.951, "tauc_gap_ev": 5.526, "bulk_modulus_gpa": 75.562, "shear_modulus_gpa": 41.848, "electronic_dielectric_constant": 3.706, "hse06_gap_between_levels_at_gamma_ev": 5.319, "failures": [], "structure_from_the_learned_potential": {"cubic_cell_side_angstrom": 11.031, "positions_angstrom": {"Al": [[9.85, 6.155, 9.843], [6.741, 8.239, 4.935], [3.112, 6.053, 10.058], [7.288, 5.736, 5.899], [5.479, 4.6, 0.061], [6.123, 3.688, 8.093], [0.929, 3.562, 3.196], [0.907, 8.494, 6.762], [8.417, 2.918, 5.953], [8.471, 4.281, 0.814], [5.0, 0.868, 7.48], [3.767, 9.944, 5.393], [8.223, 7.323, 7.668], [0.477, 2.391, 5.619]], "La": [[1.041, 10.082, 3.883], [6.25, 4.615, 3.128], [4.554, 7.136, 7.488], [3.52, 1.847, 2.465], [1.03, 3.991, 11.017], [1.319, 8.387, 0.709], [3.709, 3.508, 5.677], [6.397, 7.544, 10.951], [10.372, 6.665, 4.559], [6.242, 0.483, 4.411], [9.435, 2.708, 8.93], [1.683, 0.607, 8.025], [8.755, 9.567, 2.138], [9.41, 10.715, 6.222]], "O": [[2.293, 3.839, 1.977], [8.064, 9.349, 10.58], [0.967, 5.356, 3.477], [0.267, 9.67, 7.948], [3.885, 0.129, 8.621], [6.028, 5.159, 7.091], [10.42, 10.351, 0.379], [4.929, 0.187, 1.447], [9.962, 2.361, 6.654], [4.893, 2.587, 7.502], [8.658, 8.992, 7.916], [5.425, 3.072, 1.23], [1.446, 3.327, 6.83], [0.447, 1.83, 9.778], [7.075, 6.63, 4.293], [2.113, 6.193, 0.486], [2.497, 7.069, 8.773], [2.871, 7.888, 2.713], [2.519, 4.505, 9.417], [7.621, 2.957, 7.528], [7.863, 9.545, 4.555], [10.802, 4.978, 8.909], [3.235, 5.475, 6.694], [10.599, 7.726, 10.146], [8.92, 6.24, 6.47], [6.064, 3.513, 9.826], [1.91, 2.515, 4.287], [7.051, 5.294, 0.692], [6.558, 0.1, 7.106], [7.688, 4.222, 5.097], [0.648, 0.602, 5.842], [4.128, 0.495, 6.019], [4.602, 5.548, 1.392], [5.128, 8.935, 4.954], [6.794, 7.565, 6.612], [0.686, 6.762, 6.597], [8.452, 3.734, 2.455], [4.864, 5.981, 9.914], [4.11, 5.153, 4.019], [10.771, 8.864, 5.438], [2.818, 1.544, 0.169], [6.274, 8.657, 2.147], [7.652, 0.861, 2.141], [9.861, 5.137, 0.266], [10.711, 8.321, 2.63], [10.522, 3.123, 4.26], [8.36, 2.655, 0.048], [3.552, 10.556, 3.742], [2.466, 9.135, 6.198], [5.996, 0.48, 10.062], [1.888, 10.598, 1.761], [9.018, 0.294, 8.781], [5.822, 8.692, 8.998], [0.132, 2.346, 1.808], [10.096, 0.1, 3.279], [1.795, 10.377, 10.143], [8.246, 6.556, 9.243], [5.248, 2.46, 3.996], [3.946, 8.948, 0.358], [8.251, 1.544, 4.822]], "Zr": [[1.529, 5.264, 7.709], [4.39, 9.249, 2.329], [9.959, 9.579, 9.568], [3.832, 10.878, 10.625], [0.852, 0.729, 0.473], [9.317, 1.969, 3.0], [2.962, 5.798, 2.556], [6.628, 1.681, 0.524], [7.077, 10.212, 8.876]]}}, "structure_relaxed_by_dft": {"cubic_cell_side_angstrom": 11.034, "positions_angstrom": {"Al": [[9.855, 6.143, 9.834], [6.744, 8.245, 4.934], [3.122, 6.06, 10.071], [7.291, 5.734, 5.896], [5.491, 4.599, 0.054], [6.132, 3.695, 8.093], [0.924, 3.558, 3.192], [0.922, 8.495, 6.77], [8.443, 2.926, 5.945], [8.474, 4.274, 0.816], [4.995, 0.877, 7.493], [3.772, 9.968, 5.399], [8.212, 7.317, 7.678], [0.489, 2.388, 5.621]], "La": [[1.043, 10.084, 3.885], [6.246, 4.625, 3.13], [4.548, 7.138, 7.486], [3.511, 1.848, 2.452], [1.035, 3.994, 11.018], [1.303, 8.39, 0.712], [3.715, 3.491, 5.676], [6.391, 7.555, 10.97], [10.378, 6.66, 4.564], [6.246, 0.484, 4.427], [9.401, 2.702, 8.94], [1.677, 0.634, 8.025], [8.746, 9.583, 2.125], [9.417, 10.705, 6.217]], "O": [[2.294, 3.847, 1.979], [8.063, 9.345, 10.595], [0.967, 5.353, 3.479], [0.275, 9.676, 7.943], [3.869, 0.129, 8.616], [6.034, 5.166, 7.091], [10.432, 10.328, 0.38], [4.932, 0.193, 1.434], [9.981, 2.37, 6.666], [4.891, 2.597, 7.52], [8.664, 8.983, 7.921], [5.414, 3.073, 1.216], [1.476, 3.285, 6.851], [0.423, 1.834, 9.797], [7.076, 6.635, 4.292], [2.111, 6.205, 0.488], [2.496, 7.054, 8.772], [2.86, 7.904, 2.725], [2.537, 4.508, 9.43], [7.621, 2.958, 7.506], [7.871, 9.551, 4.559], [10.806, 4.955, 8.906], [3.235, 5.463, 6.692], [10.611, 7.714, 10.124], [8.922, 6.237, 6.481], [6.118, 3.519, 9.83], [1.909, 2.511, 4.285], [7.059, 5.298, 0.702], [6.548, 0.098, 7.114], [7.703, 4.226, 5.088], [0.65, 0.597, 5.832], [4.112, 0.52, 6.03], [4.601, 5.548, 1.384], [5.141, 8.969, 4.958], [6.797, 7.569, 6.607], [0.7, 6.762, 6.615], [8.465, 3.756, 2.466], [4.873, 5.975, 9.912], [4.111, 5.162, 4.023], [10.789, 8.856, 5.444], [2.798, 1.548, 0.153], [6.26, 8.668, 2.145], [7.641, 0.864, 2.158], [9.866, 5.125, 0.255], [10.702, 8.324, 2.627], [10.525, 3.127, 4.275], [8.373, 2.634, 0.083], [3.557, 10.578, 3.75], [2.481, 9.13, 6.192], [5.987, 0.48, 10.05], [1.917, 10.623, 1.759], [9.015, 0.285, 8.784], [5.826, 8.688, 9.001], [0.139, 2.363, 1.813], [10.116, 0.114, 3.248], [1.776, 10.384, 10.149], [8.242, 6.544, 9.25], [5.254, 2.462, 3.991], [3.93, 8.95, 0.355], [8.271, 1.544, 4.827]], "Zr": [[1.539, 5.251, 7.721], [4.373, 9.266, 2.325], [9.973, 9.575, 9.559], [3.813, 10.88, 10.622], [0.828, 0.73, 0.479], [9.312, 1.979, 2.998], [2.961, 5.806, 2.559], [6.61, 1.67, 0.523], [7.081, 10.213, 8.882]]}}, "run_times": ["melt and quench on the learned potential PET-MAD-S 1.6 (with VASP's single points, to correct its pressure), 6 runs (97 to 102 atoms): 4,480 to 4,862 s each on 4 vCPUs (Intel Xeon).", "r²SCAN+rVV10 relaxation in VASP, 6 runs (97 to 102 atoms): 376 to 539 s each on 16 vCPUs (AMD EPYC, Intel Xeon).", "r²SCAN response to a field in VASP, 4 runs (97 to 102 atoms): 1,303 to 2,356 s each on 16 vCPUs (AMD EPYC, Intel Xeon).", "r²SCAN+rVV10 force constants in VASP, 4 runs (97 to 102 atoms): 737 to 1,252 s each on 16 vCPUs (AMD EPYC, Intel Xeon).", "r²SCAN+rVV10 elastic constants in VASP, 6 runs (97 to 102 atoms): 822 to 1,809 s each on 16 vCPUs (AMD EPYC, Intel Xeon).", "HSE06 levels in VASP, 4 runs (97 to 102 atoms): 196 to 491 s each on 16 vCPUs (AMD EPYC, Intel Xeon).", "r²SCAN optical spectrum in VASP, 4 runs (97 to 102 atoms): 574 to 1,417 s each on 16 vCPUs (AMD EPYC, Intel Xeon)."]}